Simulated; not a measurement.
{"formula": "La4SnSb", "space_group": "C2/c", "property": "Mössbauer parameters", "of": {"nucleus": "121Sb"}, "method": {"name": "r²SCAN", "program": "dft", "known_error": "In our tests its isomer shifts missed 16 measured ones by 0.5 mm/s on average, and its quadrupole couplings missed 83 measured ones of various elements, three of them Sb's, by 10% in the median."}, "notes": ["The parameters are for atoms at rest. Velocities are for the γ ray of 37.13 keV. The coupling is eQVzz, for the ground level's tabulated quadrupole moment Q of −543 mb (Stone, IAEA, INDC(NDS)-0833, 2021).", "The hyperfine field rests on the calculated magnetic order, leaves out its orbital and dipolar parts, and isn't given as a value. At Sb in Pd₂MnSb it was 15% too large (Phys. Rev. C 13, OSTI 7362589).", "The isomer shift is against InSb, from the density at the nucleus by a straight line that is fitted to the measured shifts of 16 sites. In our tests that line put InSb itself at +0.47 mm/s, and not at zero. How well it ranks similar crystals hasn't been tested.", "Spin–orbit coupling is left out, which can move the gradients at and beside Sn and Sb. In our tests it moved some heavy elements' by next to nothing, and Bi's in Bi₂Se₃ by over half."], "caution": "Some of these results are doubtful; see the notes after them.", "values": {"sites": {"Sb": {"isomer_shift_mm_per_s": 1.22, "quadrupole_coupling_mm_per_s": -3.85, "Vzz_1e21_V_per_m2": 8.77, "asymmetry": 0.3, "Vzz_axis": "at 57° to its shortest bond (to La)", "contact_hyperfine_field_T": null}}}, "structure": {"cell": {"a": 9.297, "b": 14.699, "c": 6.555, "beta": 116.08}, "sites": [["La", "8f", 0.1139, 0.1894, 0.0769], ["La", "8f", 0.1827, 0.42, 0.3079], ["Sn", "4e", 0, 0.9986, 0.25], ["Sb", "4e", 0, 0.6213, 0.25]], "relaxed_in": "r²SCAN", "starting_structure": "a calculated one from the Alexandria database"}, "ground_state": {"method": "r²SCAN", "program": "dft", "energy_above_hull_meV_per_atom": 112, "magnetic_order": "ferromagnetic", "kind_of_order_is_decided_in_this_method": false}, "notes_on_the_results": {"notes": ["The run for the nuclei lost most of the crystal's weak moments, so its values aren't those of the magnetic state.", "At Sb the calculation gives a contact hyperfine field of zero.", "By Löwdin's projections, Sb's valence shell holds 1.52 s and 3.72 p electrons, of which the p orbital along the axis of Vzz holds 1.23 electrons, and the two across it 1.24 each on average. These counts move charge from anions to cations, so they compare only between sites with like neighbours, and to about 0.03 electron. In our tests an imbalance of under 0.2 electron followed the gradient poorly. In a few test crystals an s electron was worth about −19 mm/s of shift, and a p electron +1.", "The remaining notes are on the crystal's structure and ground state.", "The magnetic order is undecided, since the lowest states are too close to rank with confidence. DFT often gives a metal weak moments that the real one lacks, so this one's may not be real."]}, "run_times": {"this_property": ["r²SCAN single point with electric field gradients, 2 runs (12 atoms, spin-polarised): 4.0 min (240 k-points) and 4.1 min (480 k-points) on 16 vCPUs.", "r²SCAN single point (12 atoms, 240 k-points, spin-polarised): 4.6 min on 16 vCPUs (Intel Xeon).", "Together these used 3.4 vCPU-hours."]}}